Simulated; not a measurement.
{"formula": "Ag2As3", "space_group": "C2/m", "property": "Seebeck coefficient against doping and temperature", "of": {"carriers": "holes"}, "method": {"name": "Boltzmann equation at a constant relaxation time, on HSE06's bands with spin–orbit coupling, as our own script fitted them to its levels and r²SCAN's", "program": "The DFT code and BoltzTraP2 26.3.1", "known_error": "In our tests on 16 doped crystals with gaps under 1 eV in r²SCAN, it missed 66 measured coefficients by 20 μV/K in the median, and nine in ten by under 70."}, "notes": ["BoltzTraP2 interpolated the bands from 573 k-points that symmetry leaves distinct, and misses further points near the edges by about 2 meV.", "Each mass is that of one parabolic band with as many holes and the same conductivity or Seebeck coefficient. Those are of the holes alone, and count the undoped crystal's own among them.", "The values without an axis are for grains of all orientations side by side. In so low a symmetry the axes are the conductivity's principal ones, which are found anew at each doping and temperature.", "While one sign of carrier conducts, the coefficient depends on how the relaxation time changes with energy, and not on its length. The second set of values has scattering in proportion to the density of states, which in doped crystals missed measurements by more, nearly always falling short, and sometimes had the wrong sign.", "The highest power factor is sought among the dopings of 10¹⁷ to 10²¹ per cm³ that give the coefficient the carriers' own sign, and leave the Fermi level within 0.5 eV of the gap.", "Doping only moves the Fermi level in the static crystal's bands, which is crude at 10²¹ per cm³. Phonon drag and polarons are left out, and whether the crystal can be so doped or so heated isn't calculated."], "caution": "Some of these results are doubtful; see the notes after them.", "values": {"net_doping_per_cm3": [1e+18, 1e+19, 1e+20, 1e+21], "seebeck_coefficient_microvolt_per_K": {"300 K": [587, 390, 197, 53], "600 K": [645, 467, 271, 94], "900 K": [-54, 443, 311, 123]}, "seebeck_coefficient_with_scattering_by_density_of_states_microvolt_per_K": {"300 K": [546, 349, 161, 40], "600 K": [553, 429, 235, 71], "900 K": [-335, 282, 275, 94]}, "seebeck_coefficient_by_axis_microvolt_per_K": {"best conducting": {"300 K": [583, 385, 193, 50], "600 K": [642, 463, 267, 89], "900 K": [-49, 439, 305, 116]}, "second": {"300 K": [597, 399, 204, 51], "600 K": [660, 471, 274, 90], "900 K": [-210, 475, 311, 121]}, "third": {"300 K": [592, 394, 200, 64], "600 K": [632, 479, 284, 113], "900 K": [161, 411, 330, 146]}}, "conductivity_over_relaxation_time_1e18_per_ohm_m_s": {"300 K": [0.046, 0.46, 4.6, 40], "600 K": [0.044, 0.43, 4.3, 38], "900 K": [0.19, 0.43, 3.9, 35]}, "conductivity_over_relaxation_time_by_axis_1e18_per_ohm_m_s": {"best conducting": {"300 K": [0.085, 0.85, 8.3, 70], "600 K": [0.078, 0.77, 7.6, 66], "900 K": [0.33, 0.75, 6.8, 60]}, "second": {"300 K": [0.032, 0.32, 3.3, 31], "600 K": [0.032, 0.32, 3.2, 29], "900 K": [0.15, 0.31, 2.9, 26]}, "third": {"300 K": [0.021, 0.21, 2.1, 20], "600 K": [0.021, 0.21, 2.1, 21], "900 K": [0.1, 0.23, 2.1, 20]}}, "undoped_seebeck_coefficient_microvolt_per_K": {"600 K": -280, "900 K": -209}, "undoped_seebeck_coefficient_with_scattering_by_density_of_states_microvolt_per_K": {"600 K": -573, "900 K": -395}, "undoped_seebeck_coefficient_by_axis_microvolt_per_K": {"best conducting": {"600 K": -248, "900 K": -206}, "second": {"600 K": -500, "900 K": -323}, "third": {"600 K": 69, "900 K": -13}}, "undoped_conductivity_over_relaxation_time_1e18_per_ohm_m_s": {"600 K": 0.01, "900 K": 0.21}, "undoped_conductivity_over_relaxation_time_by_axis_1e18_per_ohm_m_s": {"best conducting": {"600 K": 0.017, "900 K": 0.35}, "second": {"600 K": 0.0097, "900 K": 0.18}, "third": {"600 K": 0.0044, "900 K": 0.097}}, "undoped_carriers_of_each_sign_per_cm3": {"600 K": 7.2e+16, "900 K": 1.5e+18}, "fermi_level_below_the_valence_band_top_eV": {"300 K": [-0.11, -0.05, 0.02, 0.17], "600 K": [-0.28, -0.16, -0.03, 0.16], "900 K": [-0.41, -0.28, -0.1, 0.14]}, "conductivity_mass_in_electron_masses": {"300 K": [0.61, 0.61, 0.62, 0.7], "600 K": [0.65, 0.65, 0.66, 0.74], "900 K": [0.71, 0.71, 0.71, 0.79]}, "seebeck_mass_in_electron_masses": {"300 K": [2.1, 2.1, 2.0, 1.8], "600 K": [1.9, 1.9, 1.9, 1.7], "900 K": [1.7, 1.7, 1.7, 1.5]}, "highest_power_factor_over_relaxation_time_1e10_W_per_m_K2_s": {"300 K": 19, "600 K": 42, "900 K": 59}, "doping_at_that_power_factor_per_cm3": {"300 K": 2e+20, "600 K": 4e+20, "900 K": 5e+20}, "seebeck_coefficient_at_that_power_factor_microvolt_per_K": {"300 K": 150, "600 K": 160, "900 K": 171}, "gap_of_these_bands_eV": 0.75}, "structure": {"cell": {"a": 6.261, "b": 15.737, "c": 5.025, "beta": 111.74}, "sites": [["Ag", "4e", 0.25, 0.25, 0], ["Ag", "4h", 0, 0.0974, 0.5], ["As", "4i", 0.3016, 0, 0.9992], ["As", "8j", 0.187, 0.3772, 0.6903]], "relaxed_in": "r²SCAN", "starting_structure": "a calculated one from the Alexandria database"}, "ground_state": {"method": "r²SCAN", "program": "dft", "energy_above_hull_meV_per_atom": 56, "magnetic_order": "none"}, "notes_on_the_results": {"notes": ["The bands are r²SCAN's, corrected by a fit to HSE06's own levels at 41 k-points. Near the edges the fit misses a point that is left out of it by about 8 meV, on average.", "The bands have a gap of 0.75 eV, against a gap of 0.44 eV in r²SCAN with spin–orbit coupling.", "Within 0.3 eV of their top, the valence bands have maxima at a point near k = (0.04, 0.01, −0.15) (2 valleys) and at Γ (one valley, 0.12 eV lower). Here k is in the reciprocal axes of the conventional cell. Valleys with a barrier of under 15 meV between them count as one.", "The undoped crystal's own electrons and holes change the coefficient by 10 μV/K or more up to 10¹⁸ per cm³ at 600 K and up to 10¹⁹ at 900 K, and the second set's often at heavier doping and lower temperature too. Those values, of which some even have their sign reversed, hang on the gap, and on giving electrons and holes the same relaxation time.", "The undoped values hang on the gap, and the coefficient above all on the assumption that electrons and holes have the same relaxation time. At 600 K they hold only for a perfect crystal, since a real one's defects can outnumber so few carriers. At 300 K the gap is too wide for the sums to give them.", "The remaining notes are on the crystal's structure and ground state.", "In r²SCAN, a gap as narrow as this crystal's is often half the real one, or less."]}, "run_times": {"this_property": ["r²SCAN+SOC single point with band energies, 11 runs (10 atoms, 80 k-points): from 8 s (bands at 5 k-points) to 51 s (bands at 33 k-points) on 16 vCPUs, summing to 5.3 min.", "Gaussian-process model of a hybrid's correction to the bands, 3 runs: 1 s each on 4 vCPUs (AMD EPYC), summing to 3 s.", "HSE06+SOC single point with band energies, 3 runs (10 atoms, 24 k-points, light settings): from 97 s (bands at 9 k-points) to 2.2 min (bands at 12 k-points) on 32 vCPUs (Intel Xeon), summing to 5.7 min.", "BoltzTraP2, band interpolation and Boltzmann transport (10 atoms, 7 bands, 573 irreducible k-points): 12 s on 4 vCPUs (AMD EPYC).", "BoltzTraP2, band interpolation and search for valleys (10 atoms, 7 bands, 573 irreducible k-points): 9 s on 4 vCPUs (AMD EPYC).", "Together these used 4.5 vCPU-hours."]}}